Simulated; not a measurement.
{"formula": "MgAl2Se4", "space_group": "I-4", "property": "dielectric response", "method": {"name": "r²SCAN perturbation theory for the field, and r²SCAN+rVV10 finite displacements for the vibrations, at 0 K", "program": "dft", "known_error": "In our tests against measurements, in r²SCAN, electronic permittivities of main-group and closed-shell compounds were typically 4% too high (65 crystals), and static ones under 20 were 4% off (85, mostly measured at room temperature)."}, "notes": ["The indices and the reflectance, at normal incidence, hold well below the gap and above the vibrations, and the polarisability is by Clausius and Mossotti's relation. A single permittivity is a mean over directions, and the single index and the reflectance follow from the mean electronic permittivity. The principal indices are listed lowest first, and the birefringence is their spread.", "Tensors have x along a and y in the plane of a and b, and a Born tensor is that of the atom at its site's listed position, with a row for each direction of the field. An element's sites are numbered in the structure's order.", "The listed frequencies are harmonic, at Γ and transverse, with each degenerate set given once. Stability away from Γ wasn't calculated.", "The static permittivity is for a cell that keeps its shape, so it leaves out any part from a piezoelectric strain.", "The remaining notes are on the crystal's structure and ground state.", "The gap in r²SCAN+rVV10 is typically 20 to 30% too narrow, by our tests."], "structure": {"cell": {"a": 5.733, "c": 10.701}, "sites": [["Mg", "2a", 0, 0, 0], ["Al", "2b", 0, 0, 0.5], ["Al", "2c", 0, 0.5, 0.25], ["Se", "8g", 0.2341, 0.2389, 0.6343]], "relaxed_in": "r²SCAN+rVV10", "starting_structure": "a calculated one from the Alexandria database"}, "values": {"static_permittivity": 7.42, "electronic_permittivity": 4.99, "ionic_permittivity": 2.43, "refractive_index": 2.23, "principal_refractive_indices": [2.222, 2.222, 2.255], "birefringence": 0.033, "reflectance_below_the_gap": 0.145, "electronic_polarisability_Å3_per_formula_unit": 24.0, "static_permittivity_tensor": [[7.28, 0, 0], [0, 7.28, 0], [0, 0, 7.69]], "electronic_permittivity_tensor": [[4.94, 0, 0], [0, 4.94, 0], [0, 0, 5.08]], "born_charges_e": [{"site": "Mg", "mean": 2.01, "tensor": [[2.11, -0.25, 0], [0.25, 2.11, 0], [0, 0, 1.8]]}, {"site": "Al1", "mean": 2.49, "tensor": [[2.43, 0.51, 0], [-0.51, 2.43, 0], [0, 0, 2.61]]}, {"site": "Al2", "mean": 2.43, "tensor": [[2.31, -0.31, 0], [0.31, 2.31, 0], [0, 0, 2.67]]}, {"site": "Se", "mean": -1.73, "tensor": [[-1.86, -0.26, -0.54], [-0.29, -1.56, 0.27], [-0.52, 0.27, -1.77]]}], "infrared_active_frequencies_cm-1": [85, 118, 130, 133, 277, 279, 319, 339, 376, 380], "permittivity_that_each_adds": [0.17, 0.0, 0.03, 0.11, 0.55, 0.24, 0.43, 0.53, 0.29, 0.08], "other_optical_frequencies_cm-1": [132, 181, 213], "highest_polar_longitudinal_frequency_cm-1": 408}, "ground_state": {"method": "r²SCAN+rVV10", "program": "dft", "energy_above_hull_meV_per_atom": 0, "magnetic_order": "none"}, "notes_on_the_results": {"notes": ["Of the 2.43 that the ions add to the mean permittivity, 0.55 comes from the vibration at 277 cm⁻¹ (kinetic energy 80% Mg and 20% Se), 0.53 from that at 339 cm⁻¹ (78% Al and 21% Se) and 0.43 from that at 319 cm⁻¹ (72% Al and 26% Se). The lowest vibration that adds 0.1 or more is at 85 cm⁻¹ (87% Se), and adds 0.17. The polar vibrations' mean frequency, weighted by what each adds and taken over inverse squares, is 215 cm⁻¹.", "The lowest optical vibration's kinetic energy is 87% Se, and the highest one's 86% Al."]}, "run_times": {"this_property": ["r²SCAN+rVV10 finite-difference Γ-point phonons with their ground state (7 atoms, 4×4×4 k-mesh): 68 s on 16 vCPUs (Intel Xeon).", "r²SCAN DFPT permittivity and Born charges with their ground state (7 atoms, 4×4×4 k-mesh, further k-points of its own for the field's response): 45 s on 4 vCPUs (Intel Xeon).", "Together these used 21 vCPU-minutes."]}}